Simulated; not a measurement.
{"formula": "WS2", "space_group": "P-6m2", "property": "point defect", "of": {"defect": "O on S's site", "site": ["S", "2g", 0, 0, 0.4042]}, "method": {"name": "HSE06 supercell at one k-point, with the atoms held where r²SCAN+rVV10 left them after a search in PBEsol, and corrected for its size", "program": "VASP 6.6.1, with our DFT code for the band gap and the permittivities, and pydefect 0.10.1 for the correction"}, "notes": ["Charges from +2 to −2 were calculated, in a supercell of 81 atoms whose images lie 9.5 Å apart. There, at one mean-value k-point, away from Γ, VASP relaxed 15 defect structures with PBEsol, and then, with r²SCAN+rVV10, the best at each charge that the defect held. A relaxation stops, often at its first step in the second functional, once it is predicted to gain under 4 meV more in the first or 8 meV in the second, and that gain is counted. One that runs out of steps may have up to 50 meV left. The size correction (after Kumagai and Oba) uses a static permittivity of 4.8 to 12.9 by axis. Of three sites it is on the one that is lowest at a charge of 0, by 0.03 and 0.03 eV in PBEsol. Its other charges were started only there, and on another site its levels may differ.", "An electron that might trap itself beside it wasn't sought. Only the nearest neighbours are listed, so longer bonds may be left out.", "The remaining notes are on the crystal's structure and ground state.", "The gap in r²SCAN+rVV10 is typically 20 to 30% too narrow, by our tests."], "structure": {"cell": {"a": 3.169, "c": 19.319}, "sites": [["W", "1a", 0, 0, 0], ["W", "2h", "1/3", "2/3", 0.3233], ["S", "2g", 0, 0, 0.2424], ["S", "2g", 0, 0, 0.4042], ["S", "2h", "1/3", "2/3", 0.0809]], "relaxed_in": "r²SCAN+rVV10", "starting_structure": "a calculated one from the Alexandria database"}, "values": {"host_band_gap_eV": 1.68, "stable_charges": [0], "transition_levels": []}, "ground_state": {"method": "r²SCAN+rVV10", "program": "our DFT code", "energy_above_hull_meV_per_atom": 8, "magnetic_order": "none"}, "notes_on_the_results": {"notes": ["VASP then ran HSE06 on one of the defect's structures and on the perfect cell, with the atoms held. Those are the states that were stable in r²SCAN or might become so, and the hybrid hasn't tested any other charge. The valence-band top is the perfect cell's highest level, moved by r²SCAN's step from its k-point to the true top, and the gap of 1.7 eV is HSE06's by our DFT code. These values leave out spin–orbit coupling, which narrows the ground state's gap by 0.07 eV.", "The defect is neutral at every Fermi level, with no level found in the gap. No positive state was found to be stable in the gap. No negative state was found to be stable in the gap.", "Counting from the valence-band top, the study from r²SCAN+rVV10's energies, in the same gap, has no level in the gap.", "At a charge of 0, it has 3 W at 2.08 Å, where S had 3 W at 2.41 Å, and lies 0.5 Å off the site.", "The remaining notes are on the crystal's structure and ground state.", "The crystal lies 8 meV per atom above another structure of this formula, a measured one (COD 9012191) in space group P6_3/mmc."], "on_the_method": {"known_error": "This sort of defect wasn't checked systematically, but donors' levels deeper than 0.1 eV were 0.3 eV from measured ones on average, and anion vacancies' 0.5 eV."}}, "run_times": {"this_property": ["Our DFT code, r²SCAN single point, 2 runs (9 atoms): 6 s (98 k-points) and 12 s (288 k-points) on 4 vCPUs (AMD EPYC).", "Our DFT code, r²SCAN single point with band energies, 3 runs (9 atoms, 98 k-points): from 6 s (bands at 8 k-points) to 14 s (bands at 67 k-points) on 4 vCPUs (AMD EPYC), summing to 29 s.", "Our DFT code, HSE06 single point with band energies (9 atoms, 162 k-points, bands at 2 k-points): 59 s on 16 vCPUs (Intel Xeon).", "Our DFT code, r²SCAN single point with band energies (9 atoms, 162 k-points, bands at 4 k-points): 9 s on 4 vCPUs (Intel Xeon).", "Our DFT code, r²SCAN DFPT Γ-point phonons, permittivity and Born charges with their ground state (9 atoms, 162 k-points, further k-points of its own for the field's response): 32 s on 16 vCPUs (Intel Xeon).", "pydefect, finite-size charge corrections, 11 runs: 2 to 3 s each on 4 vCPUs (Intel Xeon), summing to 30 s.", "Its runs, timed or not, include those on the perfect crystal, and the semilocal search for the defect's structures."]}}